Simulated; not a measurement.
{"material": "amorphous Hf₉₃Ti₇ oxide", "nominal_atomic_percent": {"Hf": 31.0, "O": 66.67, "Ti": 2.33}, "how_its_cells_were_made": "The learned potential PET-MAD-S 1.6 cooled 6 melts of about 100 atoms (starting temperature 4300 to 4500 K) at 95 to 280 K/ps, with its pressure corrected to DFT's, to 45% of their starting temperature, and then to 300 K in a few ps. VASP, in r²SCAN+rVV10 without spin, then relaxed each glass's atoms and volume at 0 K. Springs kept the hot anions from pairing. So fast a quench leaves more disorder than a real glass has, and the composition may really crystallise or unmix.", "cell": "Number 2 of 6. One cell's values scatter about the glass's.", "atoms_in_the_cell": {"Hf": 31, "O": 68, "Ti": 3}, "structure": {"method": "A learned potential's quench, last relaxed in r²SCAN+rVV10 by our DFT code.", "cubic_cell_side_angstrom": 10.768, "positions_angstrom": {"Hf": [[0.4, 0.58, 0.18], [5.24, 1.4, 4.73], [3.57, 1.14, 1.83], [0.75, 4.43, 5.31], [8.2, 3.68, 4.93], [3.43, 3.41, 6.77], [2.23, 9.14, 7.86], [6.52, 3.98, 7.69], [5.34, 9.64, 7.65], [7.43, 1.12, 2.56], [5.59, 6.3, 5.47], [8.76, 7.43, 4.51], [2.36, 0.11, 5.23], [10.7, 6.01, 2.57], [4.42, 8.71, 10.69], [7.02, 5.16, 2.45], [10.17, 3.2, 7.89], [10.66, 9.89, 3.16], [10.31, 5.69, 10.09], [2.31, 7.39, 4.69], [0.37, 2.17, 2.99], [8.62, 3.26, 0.5], [6.37, 8.74, 2.84], [7.37, 10.46, 10.3], [7.85, 10.64, 5.75], [10.42, 10.73, 8.0], [5.08, 4.55, 10.72], [0.05, 6.97, 7.25], [2.98, 4.65, 2.68], [2.28, 3.26, 9.99], [7.51, 7.28, 7.86]], "O": [[1.29, 0.47, 2.09], [5.83, 0.16, 6.21], [6.21, 0.56, 8.87], [9.0, 3.94, 9.42], [7.57, 1.54, 0.5], [10.47, 2.39, 0.97], [2.48, 4.52, 0.78], [7.0, 4.53, 0.54], [7.51, 9.33, 7.31], [4.6, 6.57, 10.5], [9.52, 5.04, 1.13], [0.38, 6.45, 4.99], [9.24, 10.55, 9.71], [6.29, 8.79, 9.58], [5.84, 3.08, 9.3], [6.6, 10.5, 3.9], [2.75, 4.61, 4.98], [7.3, 5.64, 6.57], [3.64, 8.01, 8.81], [4.62, 5.17, 6.91], [4.2, 7.06, 4.35], [2.53, 8.75, 0.6], [10.09, 3.05, 4.79], [8.93, 5.45, 3.86], [0.7, 4.3, 9.29], [6.8, 7.86, 4.77], [10.65, 9.51, 1.06], [4.8, 0.09, 0.42], [10.11, 7.87, 3.05], [7.42, 1.82, 4.69], [0.75, 4.23, 3.17], [7.46, 7.1, 2.44], [3.38, 1.84, 5.53], [2.57, 2.64, 2.78], [3.41, 2.25, 8.49], [4.24, 2.66, 0.31], [0.17, 1.7, 9.05], [2.25, 1.37, 0.04], [3.55, 9.47, 6.33], [1.97, 6.42, 2.91], [4.85, 8.4, 1.81], [1.56, 9.15, 4.23], [2.06, 7.26, 6.74], [5.48, 2.92, 6.3], [9.46, 0.79, 2.78], [0.86, 7.2, 9.16], [5.5, 7.55, 7.19], [1.35, 3.26, 6.86], [6.24, 5.7, 8.9], [7.36, 9.95, 1.52], [3.55, 4.71, 9.08], [0.38, 6.81, 0.79], [0.13, 8.95, 7.26], [8.04, 3.26, 2.62], [9.01, 7.41, 6.44], [4.95, 4.92, 2.06], [3.79, 0.18, 3.68], [1.05, 9.9, 9.51], [9.08, 9.52, 4.59], [10.33, 5.0, 6.94], [5.45, 1.86, 2.72], [9.1, 6.78, 8.96], [6.39, 4.76, 4.33], [0.65, 0.77, 4.45], [8.26, 3.26, 6.94], [9.23, 0.9, 6.78], [3.87, 10.38, 8.88], [1.54, 0.19, 7.09]], "Ti": [[4.43, 6.34, 8.58], [4.66, 1.35, 9.6], [0.95, 8.39, 10.76]]}}, "density": {"method": "The volume that VASP's r²SCAN+rVV10 gave after the learned potential's quench.", "known_error": "It was 4% from the measured density (root mean square) in 45 oxide glasses and dense films.", "g_per_cm3": 9.0}, "thermal_conductivity": {"method": "Calculated by the harmonic theory of Allen and Feldman, in r²SCAN+rVV10 without spin, by our plane-wave PAW DFT code. That relaxed the cell's atoms again at its volume, to 0.003 eV/Å, and found its force constants by perturbation theory, at 500 eV and Γ. They were interpolated to 4×4×4 wavevectors, with the long-ranged forces of the Born charges. A mode's diffusivity sums its couplings to the others by the heat flux, and we gave that sum's delta function a Gaussian's standard deviation of 1.1 meV, which is four spacings of the lower half of the modes. The modes have Bose–Einstein statistics, and the structure is frozen at every temperature. Anharmonicity, the long free paths of sound waves, any electrons' heat and a film's interfaces are left out.", "known_error": "It usually reads low, and it failed its check on films. For about 55 bulk oxide glasses at room temperature, it gave a median 0.8 of the measured value, and 0.65 to 1.1 for eight in ten. About a quarter of those were measured as diffusivities, which we multiplied by our own heat capacities. For 19 oxide and nitride films the median was 0.8 too, but that range was 0.5 to 1.6, and it predicted the changes between one laboratory's films no better than assuming none. In–Zn and In–Ga–Zn oxides read 0.45 to 0.75, and no oxide of Hf or Zr could be checked. Other temperatures are nearly unchecked, and the cold values can be much lower still, as Si₃N₄'s was at 100 K.", "at_300_k_w_per_m_k": 0.861, "along_x_y_and_z_at_300_k_w_per_m_k": [0.837, 0.909, 0.838], "by_temperature_w_per_m_k": {"100 K": 0.417, "150 K": 0.577, "200 K": 0.702, "250 K": 0.794, "300 K": 0.861, "400 K": 0.946, "500 K": 0.993, "600 K": 1.02}}, "dielectric_response": {"method": "Perturbation theory in r²SCAN+rVV10 by our DFT code, on a shifted 2×2×2 mesh, with the ions' part from the harmonic modes at Γ. One soft mode can dominate that part in a cell.", "known_error": "These weren't themselves checked against measurements. In 356 oxide cells both constants were a median 2% above those of a method in VASP, whose static constant erred by about 25% against measured oxides. That one was 1.6 to 1.8 times too high for five of nine films with much La or Zr, and only 0.4 to 0.6 of the four highest measured constants, those of Nb₂O₅, SrTa₂O₆, LaLuO₃ and a bismuth borate.", "electronic_dielectric_constant": 4.48, "static_dielectric_constant": 22.4, "mean_born_charges_e": {"Hf": 5.04, "O": -2.5, "Ti": 4.65}}, "notes_on_the_results": {"remarks": ["1 of the 6 melts showed Bragg peaks at first, and ended amorphous only when cooled again, faster."]}, "run_times": ["r²SCAN+rVV10 relaxation, perturbation theory with a field and Allen–Feldman sums in our DFT code (102 atoms): 1,043 s on 16 vCPUs (AMD EPYC)."]}